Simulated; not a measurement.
{"formula": "Rh2MnAl", "space_group": "Fm-3m", "property": "magnetic moments under pressure", "method": {"name": "r²SCAN, from cells of slightly less and more volume with the shape and atoms relaxed, at 0 K", "program": "dft", "known_error": "In our tests of r²SCAN on three strongly magnetic metals, the net moment's fall with pressure was within 12% of the measured one in two of them, but three times too small in YFe₂, and in 29 crystals whose d ln m/d ln V was 1 or more, another meta-GGA found no magnetic order in half, and typically differed by a factor of two in the rest."}, "notes": ["The remaining notes are on the crystal's structure and ground state.", "r²SCAN can give a metal moments that are too large, or that the real one lacks, and can choose the wrong order."], "structure": {"cell": {"a": 6.013}, "sites": [["Rh", "8c", 0.25, 0.25, 0.25], ["Mn", "4a", 0, 0, 0], ["Al", "4b", 0.5, 0.5, 0.5]], "relaxed_in": "r²SCAN", "starting_structure": "a calculated one from the Materials Project"}, "values": {"log_moment_slope_with_log_volume": 0.41, "hydrostatic_bulk_modulus_GPa": 197}, "ground_state": {"method": "r²SCAN", "program": "dft", "energy_above_hull_meV_per_atom": 0, "magnetic_order": "antiferromagnetic"}, "notes_on_the_results": {"notes": ["With 2% less and more volume (steps of 0.02 in ln V), and the shape and atoms relaxed, in the same magnetic order, the pressure changes by +4.13 and −3.75 GPa, which is a bulk modulus of 197 GPa.", "The integral of the spin density's size, which is 1.14 μB per atom, changes by −0.83% when squeezed and by +0.81% when stretched, so d ln m/d ln V is 0.41."]}, "run_times": {"this_property": ["r²SCAN relaxation in a fixed cell, 5 runs (8 atoms, 864 k-points, spin-polarised): from 12 s to 17 s (both of those: 2 steps) on 16 vCPUs (AMD EPYC), summing to 71 s."]}}